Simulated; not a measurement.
{"material": "amorphous SiO₂/largely crystalline HfO₂ with an oxide layer of 50% Rb and 50% Tb", "family": "dipole layers between amorphous silica and largely crystalline hafnia", "design": {"dopant": "Rb", "codopant": "Tb", "share": 50}, "added_cations_1e14_per_cm2": {"Rb": 3.63, "Tb": 3.63}, "method": "Learned potentials made this structure. NEP89 quenched the two films, and PET-MAD relaxed them, and then, with every mass set to 25 u, melted the middle of the stack at 5000 K, held it at 3200 K for 4.5 ps, cooled it to 1400 K in 9 ps and then to 100 K, and relaxed it. r²SCAN in our DFT code at 500 eV (PAW, Γ point, dipole correction) then relaxed it for up to 12 steps, towards 0.12 eV/Å. Atoms tagged 0 stayed where the potentials put them, and those tagged 2 moved as one body. The undoped stacks' and crystalline oxides' values were calculated beforehand in our DFT code, with the same PAW files. A threshold shift is the vacuum step of a blank, which is the same stack with a layer of HfO₂, less this stack's. The learned potential is poor for open 4f shells, so it melted Y in place of Tb, and only the DFT relaxation tells the two apart. There Tb is trivalent, with its 4f electrons held in the core, so their levels are left out of the gap.", "check_against_measurements": "This method missed its check: for six elements, differences between mean shifts were 0.32 V off, where 0.25 was allowed and predicting no change gives 0.44. That supports a large change's direction, and not its size. The other quantities are unchecked. No measured shift was compared for Rb. No measured shift was compared for Tb.", "limits": "There is no silicon channel, gate metal or fixed charge, and the layer was put at the interface by hand. The potentials have no explicit long-range electrostatics. PET-MAD's energies favour large dipoles more than r²SCAN's do, so it probably exaggerates differences between layers. The slab's free faces can set its gap. The melt's height is fixed by an assumed volume for each oxide, which the added thickness mostly repeats.", "note": "This is one small glass. Its step scatters from glass to glass by 0.6 to 1.2 V, depending on the layer, so only the mean of many is a prediction. A state's shares are as our DFT code divides it among the atoms, and another division would give other shares.", "caution": "Some of these results are doubtful; see the notes after them.", "zero_of_the_shifts": "The blank only adds HfO₂ to HfO₂, which should shift nothing, yet its vacuum step lies 0.26 ± 0.05 V from that of the stack with no layer, for an unknown cause. So the zero of these shifts is unsure by about that much, and those from the blank were mostly more negative than the measured ones.", "threshold_shift_of_all_cells_V": {"mean": -1.155, "standard_error": 0.095, "cells": 125, "mean_from_the_stack_with_no_layer": -0.887}, "r2SCAN": {"vacuum_step_hafnia_less_silica_eV": 1.048, "slab_gap_eV": 2.986, "highest_filled_state_shares": {"Si": 0.0, "O": 0.93, "Hf": 0.04, "Tb": 0.02, "Rb": 0.0}, "lowest_empty_state_shares": {"Si": 0.26, "O": 0.68, "Hf": 0.0, "Tb": 0.0, "Rb": 0.06}, "threshold_shift_V": -2.88, "largest_force_left_eV_per_angstrom": 0.054, "dopants": {"Rb": {"effective_coordination_number": 5.31, "oxygen_bond_angstrom": 2.946, "share_of_its_oxygens_on_Si": 0.75, "share_of_its_oxygens_on_Hf": 0.33}, "Tb": {"effective_coordination_number": 4.75, "oxygen_bond_angstrom": 2.245, "share_of_its_oxygens_on_Si": 0.59, "share_of_its_oxygens_on_Hf": 0.41}}, "Si_O_Si_bridges": 42, "oxygens_on_one_Si": 12, "O_O_bonds": 0}, "structure_from_the_learned_potentials": {"cell_angstrom": [10.5, 10.5, 29.0], "elements": "Si O O O O Si O Si O O O O O O O O Si O O O O Si Si O Si Si Si Si O O O O O O O O O Si O O O Si Si O O O Si O Si Si Si Si O O Si O O O O O O O Si Si O O Si Si O Si O O Hf O O O Hf O O Hf O Hf Hf Hf O O O Hf Hf Hf O O O O O O O O O O O Hf O Hf Hf O O O Hf Hf O Hf O Hf O O O O O Hf Hf O O O O O Hf O O O O Hf Hf O Hf O O O O O O O Hf Hf Tb Rb Tb O Rb O Rb O O Tb O Tb O O Rb O", "tags": "1111100110011010000000000111011101111111110010011001101101101011000000012121111111212112121212121221222211211111112122222122211122122111222212221111111111111111", "positions_angstrom": [[3.739, 7.646, 16.535], [6.543, 4.179, 11.612], [8.542, 6.936, 13.651], [2.604, 7.491, 11.509], [4.082, 0.359, 10.138], [8.188, 0.898, 6.73], [1.486, 5.811, 5.082], [4.178, 1.015, 11.62], [0.163, 6.86, 11.834], [5.612, 6.841, 7.078], [10.018, 4.666, 8.341], [8.381, 3.402, 9.934], [9.971, 4.701, 13.082], [2.063, 1.444, 7.702], [8.691, 9.137, 10.311], [3.98, 1.221, 5.753], [5.26, 0.381, 6.324], [0.76, 6.857, 7.397], [5.217, 0.581, 7.924], [10.128, 4.132, 5.834], [8.543, 2.496, 7.057], [6.962, 6.324, 7.877], [1.515, 7.2, 5.991], [6.756, 0.891, 5.918], [4.861, 9.972, 9.032], [1.59, 6.288, 11.265], [9.555, 2.313, 10.308], [6.377, 0.261, 13.354], [9.312, 0.175, 5.756], [4.747, 2.521, 11.696], [8.44, 5.827, 11.176], [1.885, 4.862, 12.057], [3.102, 7.544, 6.204], [10.083, 9.644, 12.444], [3.48, 1.743, 14.82], [2.682, 1.137, 12.194], [6.222, 9.377, 9.664], [0.725, 3.79, 12.53], [1.406, 10.435, 9.962], [10.303, 1.764, 8.978], [6.663, 5.442, 9.264], [5.849, 3.217, 12.752], [1.259, 4.335, 5.795], [4.125, 8.691, 8.339], [1.56, 5.758, 9.678], [7.865, 5.227, 7.011], [2.407, 1.551, 6.071], [4.985, 7.244, 15.564], [9.333, 6.153, 12.519], [0.943, 5.465, 8.218], [9.067, 4.085, 7.09], [7.722, 9.164, 9.042], [8.821, 1.135, 11.124], [0.387, 9.993, 7.621], [8.82, 10.083, 11.641], [6.089, 10.13, 14.787], [1.448, 0.438, 5.375], [7.522, 9.903, 12.607], [1.576, 10.48, 14.032], [7.754, 7.709, 8.309], [0.207, 3.007, 11.212], [8.077, 10.421, 8.076], [7.551, 4.693, 10.469], [2.255, 1.402, 13.851], [0.643, 8.482, 5.438], [5.111, 9.277, 5.999], [0.287, 9.986, 5.998], [4.492, 8.036, 6.882], [2.027, 2.975, 5.338], [0.948, 0.635, 8.622], [1.867, 4.512, 7.298], [1.261, 2.757, 13.66], [8.516, 9.604, 22.38], [8.776, 2.618, 20.26], [4.635, 9.597, 23.866], [3.535, 2.643, 20.267], [10.125, 0.93, 19.759], [6.274, 0.581, 18.099], [6.13, 9.582, 20.09], [2.312, 6.022, 18.475], [8.798, 4.242, 18.224], [5.128, 7.824, 19.812], [0.681, 0.842, 23.477], [2.303, 9.8, 18.513], [7.401, 0.855, 22.097], [8.805, 6.003, 20.259], [6.528, 7.879, 18.255], [5.933, 0.85, 23.49], [7.624, 6.125, 18.527], [3.273, 6.088, 22.386], [3.575, 9.579, 20.081], [1.826, 9.59, 23.904], [6.055, 2.55, 19.827], [4.636, 6.092, 23.868], [3.525, 6.016, 20.222], [1.828, 6.087, 23.905], [1.428, 7.958, 18.358], [7.081, 6.104, 23.918], [1.831, 2.589, 23.904], [6.135, 6.113, 20.09], [4.686, 4.347, 21.903], [0.684, 7.84, 23.481], [4.682, 0.845, 21.905], [0.683, 4.34, 23.48], [2.282, 2.654, 18.674], [3.361, 9.253, 16.655], [4.638, 2.599, 23.859], [3.69, 1.042, 18.198], [7.408, 2.584, 18.302], [10.358, 7.886, 19.804], [0.838, 9.736, 19.98], [5.037, 0.768, 19.784], [1.122, 4.289, 18.149], [10.119, 4.328, 19.769], [9.928, 0.854, 21.893], [0.816, 6.06, 19.916], [9.933, 7.849, 21.897], [4.686, 7.84, 21.908], [9.886, 9.604, 23.851], [5.932, 4.35, 23.492], [8.519, 6.103, 22.386], [3.665, 4.269, 18.15], [7.404, 7.852, 22.1], [7.081, 2.601, 23.912], [7.078, 9.601, 23.91], [8.853, 9.626, 20.179], [4.939, 4.388, 19.788], [8.797, 1.006, 18.24], [2.155, 0.84, 22.089], [9.887, 6.098, 23.859], [0.828, 2.624, 20.072], [8.517, 2.604, 22.382], [3.272, 9.591, 22.387], [9.092, 7.695, 18.318], [7.718, 9.57, 18.404], [4.051, 7.309, 18.145], [9.93, 4.352, 21.897], [2.159, 7.839, 22.096], [7.403, 4.357, 22.102], [2.155, 4.34, 22.091], [1.153, 0.964, 18.147], [9.889, 2.6, 23.853], [5.934, 7.847, 23.495], [3.271, 2.592, 22.382], [7.169, 7.894, 15.355], [0.245, 8.814, 15.684], [5.617, 4.704, 16.123], [8.129, 9.318, 16.483], [10.07, 4.603, 15.859], [2.531, 6.553, 16.386], [5.261, 6.919, 12.345], [5.428, 4.186, 13.93], [7.394, 5.967, 16.387], [1.572, 9.54, 11.916], [6.346, 2.642, 16.503], [4.95, 0.869, 16.251], [6.288, 4.513, 18.255], [6.654, 1.878, 13.277], [3.684, 3.501, 9.276], [5.024, 10.455, 12.472]]}, "structure_after_r2SCAN": {"cell_angstrom": [10.5, 10.5, 29.0], "elements": "Si O O O O Si O Si O O O O O O O O Si O O O O Si Si O Si Si Si Si O O O O O O O O O Si O O O Si Si O O O Si O Si Si Si Si O O Si O O O O O O O Si Si O O Si Si O Si O O Hf O O O Hf O O Hf O Hf Hf Hf O O O Hf Hf Hf O O O O O O O O O O O Hf O Hf Hf O O O Hf Hf O Hf O Hf O O O O O Hf Hf O O O O O Hf O O O O Hf Hf O Hf O O O O O O O Hf Hf Tb Rb Tb O Rb O Rb O O Tb O Tb O O Rb O", "tags": "1111100110011010000000000111011101111111110010011001101101101011000000012121111111212112121212121221222211211111112122222122211122122111222212221111111111111111", "positions_angstrom": [[3.848, 7.428, 16.33], [6.619, 4.12, 11.592], [8.59, 6.892, 13.554], [2.648, 7.464, 11.48], [4.042, 0.331, 10.11], [8.188, 0.898, 6.73], [1.486, 5.811, 5.082], [4.187, 0.994, 11.583], [0.201, 6.831, 11.771], [5.612, 6.841, 7.078], [10.018, 4.666, 8.341], [8.396, 3.366, 9.876], [9.996, 4.662, 12.994], [2.063, 1.444, 7.702], [8.777, 9.125, 10.24], [3.98, 1.221, 5.753], [5.26, 0.381, 6.324], [0.76, 6.857, 7.397], [5.217, 0.581, 7.924], [10.128, 4.132, 5.834], [8.543, 2.496, 7.057], [6.962, 6.324, 7.877], [1.515, 7.2, 5.991], [6.756, 0.891, 5.918], [4.861, 9.972, 9.032], [1.634, 6.266, 11.24], [9.587, 2.303, 10.273], [6.409, 0.143, 13.243], [9.312, 0.175, 5.756], [4.82, 2.472, 11.594], [8.498, 5.796, 11.076], [1.934, 4.841, 12.025], [3.102, 7.544, 6.204], [10.121, 9.599, 12.425], [3.553, 1.736, 14.753], [2.702, 1.178, 12.147], [6.238, 9.395, 9.645], [0.767, 3.766, 12.478], [1.402, 10.457, 9.964], [10.302, 1.767, 8.92], [6.665, 5.411, 9.24], [5.908, 3.119, 12.691], [1.259, 4.335, 5.795], [4.125, 8.691, 8.339], [1.603, 5.744, 9.652], [7.865, 5.227, 7.011], [2.407, 1.551, 6.071], [5.069, 7.051, 15.33], [9.373, 6.11, 12.432], [0.943, 5.465, 8.218], [9.067, 4.085, 7.09], [7.736, 9.162, 9.04], [8.895, 1.112, 11.094], [0.387, 9.993, 7.621], [8.884, 10.05, 11.586], [6.174, 9.966, 14.654], [1.448, 0.438, 5.375], [7.523, 9.832, 12.425], [1.648, 10.48, 13.979], [7.754, 7.709, 8.309], [0.264, 3.006, 11.136], [8.077, 10.421, 8.076], [7.578, 4.659, 10.431], [2.308, 1.416, 13.816], [0.643, 8.482, 5.438], [5.111, 9.277, 5.999], [0.287, 9.986, 5.998], [4.492, 8.036, 6.882], [2.027, 2.975, 5.338], [0.948, 0.635, 8.622], [1.867, 4.512, 7.298], [1.291, 2.749, 13.619], [8.752, 9.373, 22.166], [8.999, 2.406, 20.029], [4.871, 9.366, 23.653], [3.76, 2.436, 20.044], [10.35, 0.703, 19.553], [6.474, 0.381, 17.902], [6.362, 9.358, 19.884], [2.519, 5.792, 18.296], [9.033, 4.036, 17.996], [5.335, 7.615, 19.59], [0.917, 0.612, 23.264], [2.501, 9.573, 18.333], [7.637, 0.624, 21.883], [9.039, 5.791, 20.037], [6.721, 7.683, 18.0], [6.169, 0.619, 23.277], [7.83, 5.919, 18.338], [3.509, 5.857, 22.172], [3.81, 9.331, 19.862], [2.062, 9.359, 23.691], [6.282, 2.314, 19.643], [4.872, 5.861, 23.654], [3.754, 5.783, 19.999], [2.064, 5.856, 23.691], [1.635, 7.722, 18.18], [7.317, 5.873, 23.705], [2.067, 2.358, 23.69], [6.355, 5.925, 19.88], [4.922, 4.117, 21.689], [0.92, 7.61, 23.268], [4.918, 0.614, 21.692], [0.919, 4.109, 23.267], [2.487, 2.425, 18.47], [3.46, 9.021, 16.448], [4.874, 2.369, 23.646], [3.881, 0.803, 18.026], [7.639, 2.378, 18.124], [10.56, 7.654, 19.593], [1.062, 9.513, 19.787], [5.258, 0.542, 19.595], [1.353, 4.066, 17.948], [10.341, 4.103, 19.557], [10.164, 0.624, 21.68], [1.04, 5.829, 19.72], [10.169, 7.618, 21.684], [4.922, 7.609, 21.694], [10.122, 9.373, 23.638], [6.168, 4.119, 23.279], [8.755, 5.873, 22.172], [3.928, 4.043, 17.903], [7.64, 7.621, 21.887], [7.317, 2.37, 23.699], [7.314, 9.37, 23.696], [9.086, 9.384, 19.96], [5.163, 4.158, 19.604], [9.007, 0.779, 18.049], [2.391, 0.609, 21.876], [10.123, 5.867, 23.645], [1.055, 2.396, 19.865], [8.753, 2.374, 22.168], [3.508, 9.36, 22.174], [9.308, 7.467, 18.076], [7.917, 9.379, 18.218], [4.254, 7.061, 17.906], [10.166, 4.121, 21.683], [2.395, 7.608, 21.882], [7.639, 4.126, 21.888], [2.391, 4.109, 21.877], [1.354, 0.736, 17.941], [10.125, 2.369, 23.64], [6.17, 7.616, 23.281], [3.507, 2.361, 22.169], [7.256, 7.714, 15.282], [0.35, 8.791, 15.595], [5.658, 4.518, 16.081], [8.295, 9.185, 16.296], [10.33, 4.86, 15.753], [2.66, 6.313, 16.183], [5.084, 6.65, 12.581], [5.437, 4.055, 13.862], [7.505, 5.749, 16.227], [1.634, 9.521, 11.926], [6.493, 2.473, 16.344], [5.11, 0.757, 16.116], [6.545, 4.275, 18.13], [6.695, 1.764, 13.187], [3.808, 3.513, 9.213], [5.004, 10.407, 12.416]]}, "notes_on_the_results": {"known_limit": "Where our DFT code holds a lanthanide's 4f shell in the core, it uses pslibrary's PAW files with an added f projector. That projector was set by agreement with VASP, so a repeat in VASP isn't wholly independent. "}, "run_times": ["melt and quench of 2 cells with the learned potential PET-MAD, 64 runs (160 atoms): 2,003 to 4,885 s each on 4 vCPUs (AMD EPYC, Intel Xeon).", "r²SCAN relaxation in our DFT code, 125 runs (160 atoms): 117 to 984 s each on 16 vCPUs (AMD EPYC, Intel Xeon).", "HSE06 single point in our DFT code, 4 runs (160 atoms): 508 to 634 s each on 16 vCPUs (AMD EPYC)."]}